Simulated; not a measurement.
{"formula": "CaO", "space_group": "Fm-3m", "property": "lattice thermal conductivity", "of": {"temperature_K": 600}, "method": {"name": "the phonons' Boltzmann equation with three-phonon, four-phonon and isotope scattering, and wave-like tunnelling between branches, on forces from r²SCAN", "program": "The DFT code, phono3py 4.13 and FourPhonon 1.3, with our own scripts for the force constants", "known_error": "In our test of r²SCAN near 300 K on 7 crystals with such strongly damped phonons, it was typically a factor of 1.4 from the measured value, and mostly too low."}, "notes": ["The conductivity is a mean over directions, for the perfect lattice as it is at 0 K, whether or not that survives to this temperature.", "The force constants were fitted to the forces in 72 randomly displaced supercells, with Born charges found by perturbation theory with r²SCAN.", "The strongest bonds set the cubic forces' share, which says little of a loosely held atom.", "The carriers' medians are weighted by the heat that each mode carries, and that of the free path needn't be the product of the other two. These medians follow whichever modes still carry the heat, so more scattering can raise them.", "Branches are counted from the lowest at each wavevector.", "The phonons' mesh has 9,261 wavevectors, and a listed mode's share of the heat is that of all its equivalent wavevectors together. The modes nearest Γ also stand for the longer waves that the mesh misses, so their shares, and those of the lowest frequencies, depend on the mesh. The four-phonon rates are sampled at random, so the lifetime and share of a mode that is scattered mostly that way can be far off.", "Tunnelling between branches is in the conductivity, and is left out of the shares of the heat and of the medians. Tunnelling isn't calculated again for any figure in grains, with one isotope or without four-phonon scattering.", "The grains' walls are taken to scatter every phonon.", "Wavevectors q are in the reciprocal axes of the conventional cell.", "The remaining notes are on the crystal's structure and ground state.", "The gap in r²SCAN is typically 20 to 30% too narrow, by our tests."], "caution": "Some of these results are doubtful; see the notes after them.", "values": {"conductivity_W_per_m_K": 12, "isotopically_pure_conductivity_W_per_m_K": 13, "conductivity_in_100_nm_grains_W_per_m_K": 8.7, "lattice_thermal_diffusivity_mm2_per_s": 4.3, "isochoric_heat_capacity_MJ_per_m3_K": 2.87, "heat_carriers": {"median_free_path_nm": 13, "median_speed_km_per_s": 4.6, "median_lifetime_ps": 2.8, "percent_of_heat_capacity_that_carries_half_the_heat": 2.6}, "frequency_below_which_heat_is_carried_cm-1": {"50%": 156, "90%": 286}, "percent_of_heat_by_frequency_cm-1": {"0 to 50": 22, "50 to 100": 17, "100 to 150": 10, "150 to 200": 17, "200 to 250": 17, "250 to 300": 10, "300 to 350": 4, "over 350": 4}, "percent_of_heat_by_branch": {"1": 24, "2": 36, "3": 32, "4": 1, "5": 4, "6": 3}, "modes_that_carry_the_most_heat": [{"branch": 3, "at": "q = (1/21, 1/21, 1/21)", "equivalent_wavevectors": 8, "frequency_cm-1": 47, "speed_km_per_s": 8.1, "lifetime_ps": 59, "percent_of_heat": 7.5}, {"branch": 2, "at": "q = (2/21, 0, 0)", "equivalent_wavevectors": 6, "frequency_cm-1": 32, "speed_km_per_s": 4.8, "lifetime_ps": 140, "percent_of_heat": 4.4}, {"branch": 1, "at": "q = (2/21, 0, 0)", "equivalent_wavevectors": 6, "frequency_cm-1": 32, "speed_km_per_s": 4.8, "lifetime_ps": 140, "percent_of_heat": 4.4}, {"branch": 1, "at": "q = (2/21, 2/21, 0)", "equivalent_wavevectors": 12, "frequency_cm-1": 45, "speed_km_per_s": 4.8, "lifetime_ps": 65, "percent_of_heat": 3.5}, {"branch": 1, "at": "q = (1/7, 1/21, 1/21)", "equivalent_wavevectors": 24, "frequency_cm-1": 53, "speed_km_per_s": 4.7, "lifetime_ps": 23, "percent_of_heat": 2.1}, {"branch": 1, "at": "q = (4/21, 2/21, 0)", "equivalent_wavevectors": 24, "frequency_cm-1": 71, "speed_km_per_s": 4.7, "lifetime_ps": 25, "percent_of_heat": 2.0}, {"branch": 2, "at": "q = (1/7, 1/21, 1/21)", "equivalent_wavevectors": 24, "frequency_cm-1": 53, "speed_km_per_s": 4.8, "lifetime_ps": 13, "percent_of_heat": 1.2}, {"branch": 3, "at": "q = (2/21, 2/21, 0)", "equivalent_wavevectors": 12, "frequency_cm-1": 76, "speed_km_per_s": 7.9, "lifetime_ps": 8.1, "percent_of_heat": 1.1}], "heat_capacity_weighted_anharmonic_linewidth_percent_of_frequency": 4.0, "that_linewidth_without_four_phonon_scattering_percent": 2.6, "cubic_forces_at_classical_thermal_displacements_percent_of_harmonic": 20, "four_phonon_percent_of_heat_carrying_phonons_scattering": 19, "tunnelling_percent_of_conductivity": 2}, "structure": {"cell": {"a": 4.795}, "sites": [["Ca", "4a", 0, 0, 0], ["O", "4b", 0.5, 0.5, 0.5]], "relaxed_in": "r²SCAN", "starting_structure": "a measured one from the Crystallography Open Database"}, "measured": ["The measured thermal conductivity of the lattice is 30 W/(m K), at 300 K (quoted by Rakesh Roshan et al., arXiv:2110.13857, 2021).", "Defects scatter too, so a real sample's value tends to lie below a perfect crystal's."], "ground_state": {"method": "r²SCAN", "program": "dft", "energy_above_hull_meV_per_atom": 0, "magnetic_order": "none"}, "notes_on_the_results": {"notes": ["The conductivity would be 29% higher without four-phonon scattering, and 2% lower in the relaxation-time approximation.", "Our own correction for the longest sound waves, which phono3py's mesh samples poorly, gives 9% of the conductivity.", "At 600 K its phonons are strongly damped. Heat then also shifts their frequencies, which is left out, and can change the value by a third or more.", "A separate calculation of its harmonic spectrum, by frozen waves, found no imaginary mode at its own wavevectors."]}, "run_times": {"this_property": ["Drawing of randomly displaced supercells: 1 s on 4 vCPUs (Intel Xeon).", "r²SCAN single point, 76 runs: from 3 s (16 atoms, 12 k-points) to 15 s (32 atoms, 12 k-points) on 4 vCPUs (AMD EPYC), summing to 8.5 min.", "r²SCAN DFPT permittivity and Born charges with their ground state (2 atoms, 7×7×7 k-mesh, 8×8×8 k-mesh for the field's response in a reduced basis): 10 s on 4 vCPUs (Intel Xeon).", "phono3py and FourPhonon, phonon Boltzmann transport with three-phonon scattering and randomly sampled four-phonon processes, after a fit of force constants to given forces (2 atoms, 9,261 three-phonon q-points): 92 s on 16 vCPUs (AMD EPYC).", "Together these used 59 vCPU-minutes."]}}